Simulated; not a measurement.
{"formula": "FeRh15Ir4", "space_group": "P4/mmm", "property": "orbital make-up of the electronic states", "method": {"name": "r²SCAN, with Löwdin's projections of the states", "program": "our DFT code", "known_error": "In our tests on 61 crystals, our DFT code and VASP agreed within 0.05 eV on a centre and 1 point on a share nine times in ten, but another choice of orbitals often changes a share by 10 to 60% of itself, and typically moves a centre by 0.1 eV, or by 0.3 for an early metal's d and 0.7 for a metal's p."}, "notes": ["Our DFT code projects the states on free atoms' orbitals, made orthogonal by Löwdin's method, and our own script averages over energy, so counts and shares are approximate.", "A shell's centre is the mean energy of the middle 80% of its filled states, over all its element's atoms, and its marks are the means around their 10% and 90% points. Its count includes its share of the bonds, so a formally empty shell has one too.", "Energies are from the Fermi level, and states are counted down to −12 eV. A shell may have gaps between its marks, so its centre is a mean and needn't be a level. Weight in a distant band can pull a mark far out, and the centre too.", "Densities of states are of both spins, and are converged to about 5%, except beside narrow peaks and in dips. Those at the Fermi level are averaged over about 0.1 eV, so beside a steep edge they take in its tail.", "The rest of the states lies in shells that aren't named, such as most elements' outer s, or in no orbital, as between the atoms. Most metals' empty p shells aren't projected on, so their neighbours' counts and shares take in part of that weight.", "These states are calculated without spin–orbit coupling, which would split Ir 5d.", "The remaining notes are on the crystal's structure and ground state.", "r²SCAN puts the magnetic metals Cr, Fe and Co too low in energy beside many of their compounds, so one that has been made can seem unstable, most of all where that element is among its competing phases.", "r²SCAN can give a metal moments that are too large, or that the real one lacks, and can choose the wrong order."], "values": {"filled_shells": {"Fe 3d": {"electrons_per_atom": 6.4, "centre_eV": -3.67, "lower_mark_eV": -5.4, "upper_mark_eV": -1.0}, "Rh 4d": {"electrons_per_atom": 8.2, "centre_eV": -3.2, "lower_mark_eV": -5.8, "upper_mark_eV": -0.8}, "Ir 5d": {"electrons_per_atom": 7.8, "centre_eV": -3.57, "lower_mark_eV": -6.0, "upper_mark_eV": -0.7}}, "states_at_the_fermi_level_per_eV_per_atom": 1.05, "mean_states_per_eV_per_atom_in_ranges_from_the_fermi_level": {"−1.5 to 0 eV": 1.19, "−0.3 to 0 eV": 1.05, "0 to 0.3 eV": 1.18, "0 to 1.5 eV": 1.09}, "shares_at_the_fermi_level_percent": {"Rh 4d": 71, "Ir 5d": 21, "Fe 3d": 2, "the rest": 5}, "states_at_the_fermi_level_per_eV_per_atom_of_its_element": {"Fe 3d": 0.52, "Rh 4d": 0.99, "Ir 5d": 1.12}}, "structure": {"cell": {"a": 3.803, "c": 19.024}, "sites": [["Fe", "1a", 0, 0, 0], ["Rh", "1c", 0.5, 0.5, 0], ["Rh", "2e", 0, 0.5, 0.5], ["Rh", "2h", 0.5, 0.5, 0.1995], ["Rh", "2h", 0.5, 0.5, 0.3994], ["Rh", "4i", 0, 0.5, 0.0992], ["Rh", "4i", 0, 0.5, 0.2992], ["Ir", "2g", 0, 0, 0.1989], ["Ir", "2g", 0, 0, 0.4001]], "relaxed_in": "r²SCAN", "starting_structure": "a calculated one from the Alexandria database"}, "ground_state": {"method": "r²SCAN", "program": "our DFT code", "energy_above_hull_meV_per_atom": 18, "magnetic_order": "antiferromagnetic"}, "notes_on_the_results": {"notes": ["Within 1.5 eV of the Fermi level the density of states, per eV and atom and averaged over about 0.1 eV, is highest (1.55) at +0.60 eV. Within 1.5 eV of the Fermi level it is lowest (0.40) at the upper end of that range."]}, "run_times": {"this_property": ["Our DFT code, r²SCAN single point with density of states (40 atoms, 135 k-points, 612-point k-mesh for the density of states, spin-polarised): 6.8 min on 16 vCPUs (Intel Xeon)."]}}